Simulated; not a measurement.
{"formula": "Cs2Rb3Br5", "space_group": "C2/m", "property": "effective masses", "method": {"name": "r²SCAN+rVV10 without spin–orbit coupling or phonons, as the bare bands' conductivity masses, averaged over each edge's carriers at 300 K", "program": "The DFT code and BoltzTraP2 26.3.1", "known_error": "We have no test on bands as narrow as its holes', whose masses depend strongly on the functional, and whose real carriers often hop as small polarons, while in our tests the electrons' masses of 12 semiconductors were 8% off HSE06's."}, "notes": ["A carrier's mass is the harmonic mean over directions.", "The distance to the next band is the least at one k-point, among the states within 0.1 eV of the edge.", "The remaining notes are on the crystal's structure and ground state.", "The gap of a halide in r²SCAN+rVV10 is typically 25 to 35% too narrow, by our tests."], "values": {"electron_mass_mₑ": 0.42, "electron_masses_by_direction_mₑ": {"along b": 0.39, "at 11° from a": 0.43, "at 11° from the normal to the ab plane": 0.44}, "electron_density_of_states_mass_mₑ": 0.41, "effective_density_of_conduction_states_at_300_K_per_cm3": 6.6e+18, "conduction_bottom_at": "Γ", "distance_to_the_next_conduction_band_eV": 1.11, "hole_mass_mₑ": 4.5, "hole_masses_by_direction_mₑ": {"at 19° from the normal to the ab plane": 2.1, "at 19° from a": 9.1, "along b": 13}, "hole_density_of_states_mass_mₑ": 5.1, "effective_density_of_valence_states_at_300_K_per_cm3": 2.9e+20, "valence_top_at": "Γ", "distance_to_the_next_valence_band_eV": 0.0}, "structure": {"cell": {"a": 17.857, "b": 4.737, "c": 12.73, "beta": 126.7}, "sites": [["Cs", "4i", 0.17, 0, 0.7689], ["Rb", "2a", 0, 0, 0], ["Rb", "4i", 0.3864, 0, 0.6265], ["Br", "2d", 0, 0.5, 0.5], ["Br", "4i", 0.2076, 0, 0.3034], ["Br", "4i", 0.4027, 0, 0.0834]], "relaxed_in": "r²SCAN+rVV10", "starting_structure": "a calculated one from the Alexandria database"}, "ground_state": {"method": "r²SCAN+rVV10", "program": "dft", "energy_above_hull_meV_per_atom": 54, "magnetic_order": "none"}, "run_times": {"this_property": ["r²SCAN+rVV10 single point with band energies, 5 runs (10 atoms, 24 k-points): from 10 s (bands at 40 k-points) to 19 s (bands at 320 k-points) on 16 vCPUs (Intel Xeon), summing to 68 s.", "BoltzTraP2, band interpolation and Boltzmann transport (10 atoms, 11 bands, 412 irreducible k-points): 7 s on 4 vCPUs (Intel Xeon).", "Together these used 19 vCPU-minutes."]}}